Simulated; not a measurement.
{"formula": "Sr4Se3S", "space_group": "P4/mmm", "property": "point defect", "of": {"defect": "interstitial Se"}, "method": {"name": "r²SCAN+rVV10 supercell at one k-point, searched from several starting structures in PBEsol, corrected for its size, and set against HSE06's band edges", "program": "VASP 6.6.1, with our DFT code for the band edges and the permittivity, and pydefect 0.10.1 for the correction"}, "notes": ["Charges from +2 to −2 were calculated, in a supercell of 48 atoms whose images lie 9.8 Å apart. There, at one mean-value k-point, away from Γ, VASP relaxed 22 defect structures with PBEsol, and then, with r²SCAN+rVV10, the best at each charge that the defect held. A relaxation stops, often at its first step in the second functional, once it is predicted to gain under 4 meV more in the first or 8 meV in the second, and that gain is counted. One that runs out of steps may have up to 50 meV left. The size correction (after Kumagai and Oba) uses a static permittivity of 10.3 to 10.5 by axis.", "The remaining notes are on the crystal's structure and ground state.", "The gap in r²SCAN+rVV10 is typically 20 to 30% too narrow, by our tests."], "caution": "Some of these results are doubtful; see the notes after them.", "values": {"host_band_gap_eV": 3.1, "stable_charges": [2, 1, 0, -2], "transition_levels": [{"charges": "+2/+1", "above_valence_band_eV": 0.03, "below_conduction_band_eV": 3.07}, {"charges": "+1/0", "above_valence_band_eV": 0.26, "below_conduction_band_eV": 2.85}, {"charges": "0/-2", "above_valence_band_eV": 3.03, "below_conduction_band_eV": 0.07}], "formation_energy_with_fermi_level_at_valence_band_top_eV": {"+2": 1.21, "+1": 1.25, "0": 1.5, "-1": 4.72, "-2": 7.57}, "formation_energy_with_fermi_level_in_mid_gap_eV": 1.5, "growth_for_these_energies": {"favours_the_defect": "most", "chemical_potentials_from_elements_at_0_K_eV": {"Se": 0.0}, "in_equilibrium_with": ["the phases into which the crystal would decompose, in its place", "elemental Se"]}, "opposite_growth": {"chemical_potentials_from_elements_at_0_K_eV": {"Se": -4.78}, "in_equilibrium_with": ["the phases into which the crystal would decompose, in its place", "elemental Sr", "solid SrSe from the Materials Project"], "adds_to_formation_energy_eV": 4.78}, "unpaired_electrons": {"+2": 0, "+1": 1, "0": 0, "-2": 0}, "capture_of_a_carrier": {"charge_before": 1, "captures": "electron", "zero_phonon_line_eV": 2.85, "relaxation_energy_eV": 0.5, "mean_phonon_energy_meV": 19, "huang_rhys_factor": 26.6, "classical_barrier_to_nonradiative_capture_eV": 2.75, "emission_peak_if_radiative_eV": 2.35, "emission_width_at_300_K_eV": 0.39}}, "structure": {"cell": {"a": 4.377, "c": 12.371}, "sites": [["Sr", "1a", 0, 0, 0], ["Sr", "1b", 0, 0, 0.5], ["Sr", "2h", 0.5, 0.5, 0.2549], ["Se", "1c", 0.5, 0.5, 0], ["Se", "2g", 0, 0, 0.2516], ["S", "1d", 0.5, 0.5, 0.5]], "relaxed_in": "r²SCAN+rVV10", "starting_structure": "a calculated one from the Open Quantum Materials Database"}, "ground_state": {"method": "r²SCAN+rVV10", "program": "our DFT code", "energy_above_hull_meV_per_atom": 8, "magnetic_order": "none"}, "notes_on_the_results": {"notes": ["Aligned by the mean electrostatic potential, HSE06's valence-band top lies 0.33 eV below r²SCAN+rVV10's, and its conduction-band bottom 0.19 eV above r²SCAN+rVV10's, whose gap is 2.58 eV with the supercell's settings. Unless it is said below, a deep level stays put while those edges move, so its depth changes by that edge's shift.", "The level (0/−2) takes more than one electron at once (negative U), and there the charge −1 lies 0.18 eV higher.", "At a charge of −2, it has 4 Sr at 2.75 to 2.84 Å, 2 S at 3.10 Å and 2 Se at 3.26 Å. At a charge of 0, it has 1 S at 2.25 Å, and one S atom has moved 1.1 Å away from it. At a charge of +1, with one unpaired electron and 40% of the atoms' spin on one Se, it has 2 S at 2.27 to 2.72 Å. At a charge of +2, it has 2 S at 2.37 to 2.52 Å, 1 Se at 2.60 Å and 1 Sr at 2.82 Å, and one Sr atom has moved 0.9 Å away from it.", "These energies put the crystal 8 meV per atom above its competing phases of other formulas, which is within the functional's error, so it is taken as level with them, which narrows the chemical potentials' range or fixes them.", "At a charge of +1 the defect can capture an electron from the conduction-band bottom, which frees 2.85 eV. The atoms then move, by 6.5 amu^½ Å in mass-weighted distance, and give 0.50 eV to phonons, so the emission peaks at 2.35 eV. Of that relaxation, 0.20 eV is the correction for the cell's size, mostly for the ions' polarisation beyond it. The motion and its forces are only those within the cell. By the forces that set off that motion, the phonons' mean energy is 19 meV, and so the Huang–Rhys factor is 27. That makes the band 0.23 eV wide at half its height in the cold, and 0.39 eV at 300 K. The two states' parabolas cross 2.8 eV up, which is the classical barrier to capture without light. Any error in HSE06's gap passes into these energies. Stiff modes rule the phonons' mean energy, so the Huang–Rhys factor is a lower bound. In our tests in GaN, this method's emission peaks were 0.15 to 0.9 eV too low.", "That near the valence-band top, and at so high a charge, (+2/+1) may not lie in the gap at all, given the error of the correction for the cell's size. That near the conduction-band bottom, and at so high a charge, (0/−2) may not lie in the gap at all, given the error of the correction for the cell's size.", "The level (+2/+1) lies inside r²SCAN's own valence band, and would leave the gap if it moved with that edge to HSE06's. The level (+1/0) lies inside r²SCAN's own valence band, and would leave the gap if it moved with that edge to HSE06's. The level (0/−2) lies inside r²SCAN's own conduction band, and would leave the gap if it moved with that edge to HSE06's. The charge +1 is stable by only 0.11 eV, which is within this method's error, so it may not be stable at all. Each charge's spin was chosen at a k-point that splits degenerate levels, and in PBEsol unless another came close there, so a higher one may be the true one. Only its likeliest places were calculated, so a lower one may have been missed. Only the nearest neighbours are listed, so longer bonds may be left out. HSE06 often makes so wide a gap too narrow, by a few tenths of an eV or, in the widest, by over 2 eV, so levels may lie further from one edge or both than is given, and one just inside the true gap may be missed. The edges' error also passes into the formation energies of charged states, and of those with a shallow or localised carrier.", "Another form of this crystal is 4 meV per atom lower, so this one may be unstable to a distortion that this supercell can't hold."], "on_the_method": {"known_error": "This sort of defect wasn't checked systematically, but donors' levels deeper than 0.1 eV were 0.4 eV from measured ones on average, and anion vacancies' 0.6 eV; formation energies were 0.5 eV off for Schottky and Frenkel pairs, nearly all in halides, and a like calculation of neutral oxygen vacancies was 0.8 eV off."}}, "run_times": {"this_property": ["Our DFT code, r²SCAN single point, 2 runs (8 atoms): 12 s (36 k-points) and 19 s (144 k-points) on 4 vCPUs (Intel Xeon).", "Our DFT code, r²SCAN single point with band energies, 3 runs (8 atoms): from 10 s (36 k-points, bands at 8 k-points) to 16 s (36 k-points, bands at 40 k-points) on 4 vCPUs (Intel Xeon), summing to 39 s.", "Our DFT code, HSE06 single point (8 atoms, 36 k-points): 24 s on 16 vCPUs (Intel Xeon).", "Our DFT code, r²SCAN DFPT Γ-point phonons, permittivity and Born charges with their ground state (8 atoms, 72 k-points, further k-points of its own for the field's response): 55 s on 16 vCPUs (Intel Xeon).", "pydefect, finite-size charge corrections, 19 runs: 2 to 3 s each on 4 vCPUs, summing to 44 s.", "Its runs, timed or not, include those on the perfect crystal, and any on an element, but not those behind its hull of competing phases."]}}